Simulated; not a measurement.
{"property": "capture of carriers at a defect's level", "host": "hexagonal La₂O₃", "formula": "La2O3", "space_group": "P-3m1", "defect": "Sb on a site of La", "symbol": "Sb_La", "level": "(+2/+1)", "method": "Every value is calculated by DFT, and not measured, in our plane-wave PAW DFT code. Each is under its method's name: the screened hybrid HSE06; DD-r²SCAN, which is r²SCAN with a share of 1/ε∞ = 0.225 of unscreened exact exchange; the middle-range hybrid HISS; or plain r²SCAN, whose gap is too narrow. The cell has 120 sites, on r²SCAN's lattice, with one mean-value k-point and smooth cutoffs centred on 510 eV (HSE06 and HISS) and 540 eV (DD-r²SCAN and r²SCAN). Each charge's start came from a search of many sites, shapes and spins in r²SCAN and HSE06. HSE06 relaxed those starts. To find two states that a downhill path joins, one charge's structure is then given the other charge and relaxed. Each method relaxed both states at those spins, and followed each along the line through the minima, with closed shells kept unpolarised. Lower electronic states were searched for at both minima's structures, and not at the other points. The points take a looser SCF tolerance than the default, which moved a test's energy by under 0.2 meV. Where the carrier leaves its orbital on the defect, the difference of the two curves is extended as a straight line. Levels have Kumagai and Oba's correction (Phys. Rev. B 89, 195205), and count from that method's own band edges. The ions beyond the cell are added, as a second vibration that a point charge displaces, to the relaxation energies, Huang–Rhys factors, light, barriers and cross-sections. Cross-sections follow Alkauskas, Yan and Van de Walle (Phys. Rev. B 90, 075202), on each method's anharmonic curves. All take HSE06's electron–phonon coupling with the bands within 26 meV of the edge, uncorrected for the cell's charge, and a point charge's Sommerfeld factor at HSE06's harmonic mean mass. That analysis is by our own code. There is no spin–orbit coupling, dispersion term, vibrational entropy or narrowing of the gap by vibrations.", "lab_check": {"result": "This kind missed most of the marks that were set before it was compared with measurements. Only its levels passed. The figures are HSE06's, mostly for Si, Ge and GaN, and no gate oxide or silicon nitride was checked.", "levels": "Passed in HSE06 and DD-r²SCAN, and missed in the other two. 55 of 57 were found, and missed by 0.13 eV on average (10% of the gap), and by up to 0.67. DD-r²SCAN's missed by 0.13, HISS's by 0.18 and r²SCAN's by 0.28. Differences within a host missed by 0.14 eV, which is 90% of their mean size, though those over 0.2 eV had the right sign in 93% of pairs. The only three in oxides (Ga₂O₃ and ZnO) were all about 0.4 eV too shallow (34 to 71% of their depth). HSE06's gaps of GaN and AlN are 8% too narrow, and the other hybrids' 5 to 16% too wide. Oxides' gaps may be further off.", "relaxation_energies": "Missed. 20 were too large by 0.17 eV on average (53% of the measured mean), as an offset and not a factor, and the other hybrids' were larger still. In GaN about 0.07 eV of that comes from how the measured ones are defined. Changes within a host were good to 28%, and those over 0.1 eV had the right sign in 96% of pairs. Ten phonon energies were 37% too low, largely as they leave out the ions beyond the cell.", "light": "Missed. All 16 energies were too low, by 0.45 eV on average (17%; DD-r²SCAN's missed by 12% and HISS's by 11%) and by up to 1.3 in ZnO, though changes over 0.2 eV within a host all had the right sign. Ten widths in GaN were within 11% on average, but their order was unreliable.", "cross_sections": "Missed badly. 30 of 44 got a value. The 16 that release under three times their relaxation energy were off by a median factor of 10, and by up to 10⁵. The other 14 were off by a median factor of about 6,000, and by up to 10¹⁰ or more, nearly all too low, as were all 7 at attractive centres.", "barriers": "Missed. The cross-sections' own had a value for only 11, which missed by 0.02 eV on average, or as much as their size. Of the 16 classical barriers on the curves, 8 were under 0.1 eV, and the rest were 0.12 to 2.3 eV. So a high barrier or a small cross-section here doesn't show that the real capture is slow."}, "known_error": "A random sample, of 69 levels of 25 defects, was repeated in HSE06 in a cell about twice as large, at one k-point. In gaps over 2 eV the levels moved by 0.3% of the gap on average, the relaxation energies by 1.5% of their mean and the barriers by 5% of theirs. In narrower gaps those were 1.3%, 7% and 27%, the last mostly in a few cases. Cross-sections typically moved under twofold, but at worst by over 10⁵ (in Ge). By the later, fuller set of those repeats, about one in nine distances between the minima, and one in seven Huang–Rhys factors, moved by 10% or more. Searching 26 crossings in all coordinates changed their barriers by about 20% of their mean, and lowered 5 by over 0.1 eV. In a small cell, VASP's HSE06 repeated 172 sums of the two relaxation energies to 0.3% of their mean in the wider gaps, and to 0.5% in the narrower. In one more it ended in another electronic state, and was 55% higher. A barrier that rests on an extended curve is rough. Searching 47 defects again, with three times the random moves, found a state that was over 0.1 eV lower at 5 of their 154 stable charges (3%), all in oxides.", "definitions": "Q is the mass-weighted distance along the straight line from the higher charge's minimum (x = 0) to the lower's (x = 1). A charge's relaxation energy is its energy at the other's structure above its own minimum. Its phonon energy is from the cell's curvature along Q about that minimum, and its Huang–Rhys factor counts the phonons in its relaxation. A barrier on the curves is the least classical energy at which the two states meet, with the carrier at its band's edge. Tunnelling or a crossing off the line can make a real activation energy far lower, and a repulsive centre's field adds to it. Marcus's is (released − λ)²/4λ, for the mean relaxation energy λ, where the two are within twofold. A capture is inverted if it releases more than the final charge's relaxation energy. Light's energies are vertical ones, between the level and that band's edge. They're given where they lie in the gap and both charges keep the carrier on the defect, and don't show that it glows. A width is at half height, for a Gaussian. It takes one vibration along the line for all those in the cell, and so is narrower than they would give wherever soft and stiff ones both take part. A cross-section is for direct capture by many phonons alone, into one final structure, and is the coefficient over √(3kT/m), with the density-of-states mass. It leaves out capture through excited or hydrogen-like states, other vibrations, Auger capture and light, so a real one can be far larger. The carrier is taken to be in its band, though many oxides trap holes by themselves. A host's atom between the sites, with an empty site beside it, has sometimes just swung aside by about 1 Å, with its bonds whole. A small v is a vacancy.", "notes_with_values_in_HSE06_unless_they_name_another_method": ["In this host HSE06 traps a hole with no defect, about 0.29 eV from its band's edge. So a defect binds one only by as much as its level is deeper than that.", "Some of these results are doubtful; see the notes after them."], "band_gap_eV": {"HSE06": 5.24, "DD-r²SCAN": 6.03, "HISS": 5.89, "r²SCAN": 4.23}, "level_above_valence_band_eV": {"HSE06": 1.86, "DD-r²SCAN": 2.25, "HISS": 2.43, "r²SCAN": 1.06}, "distance_between_the_minima_u½Å": {"HSE06": 4.59, "DD-r²SCAN": 4.28, "HISS": 4.48, "r²SCAN": 3.75}, "longest_move_of_an_atom_Å": {"HSE06": 0.45, "DD-r²SCAN": 0.37, "HISS": 0.41, "r²SCAN": 0.31}, "part_of_each_relaxation_energy_from_ions_beyond_the_cell_eV": 0.31, "states": [{"charge": 2, "net_spin_μB": 0, "structure_in_HSE06": "One Sb lies 0.51 Å from a 7-fold site of La, with 4 O at 1.87 to 1.90 Å. Of the host's other atoms, these have drawn apart: La–O from 2.45 to 3.29 Å.", "relaxation_energy_eV": {"HSE06": 1.3, "DD-r²SCAN": 1.34, "HISS": 1.49, "r²SCAN": 0.99}, "phonon_energy_meV": {"HSE06": 20, "DD-r²SCAN": 21, "HISS": 21, "r²SCAN": 21}, "Huang_Rhys_factor": {"HSE06": 55.0, "DD-r²SCAN": 53.0, "HISS": 60.0, "r²SCAN": 38.0}}, {"charge": 1, "net_spin_μB": 1, "structure_in_HSE06": "One Sb lies 0.38 Å from a 7-fold site of La, with 4 O at 1.98 to 1.99 Å.", "relaxation_energy_eV": {"HSE06": 1.81, "DD-r²SCAN": 1.84, "HISS": 1.99, "r²SCAN": 1.47}, "phonon_energy_meV": {"HSE06": 27, "DD-r²SCAN": 29, "HISS": 29, "r²SCAN": 27}, "Huang_Rhys_factor": {"HSE06": 60.0, "DD-r²SCAN": 58.0, "HISS": 62.0, "r²SCAN": 48.0}}], "electron_capture": {"reaction": "Sb_La(+2) + e⁻ → Sb_La(+1)", "centre": "attractive", "energy_released_eV": {"HSE06": 3.38, "DD-r²SCAN": 3.78, "HISS": 3.47, "r²SCAN": 3.17}, "barrier_rests_on_an_extended_curve_in": "HSE06, DD-r²SCAN, HISS and r²SCAN", "Marcus's_barrier_eV": {"HSE06": 0.53, "DD-r²SCAN": 0.75, "HISS": 0.43, "r²SCAN": 0.77}, "emitted_light_eV": {"HSE06": 1.57, "DD-r²SCAN": 1.94, "HISS": 1.48, "r²SCAN": 1.7}, "its_width_at_0_K_eV": {"HSE06": 0.54, "DD-r²SCAN": 0.57, "HISS": 0.57, "r²SCAN": 0.54}, "absorbed_light_that_frees_the_carrier_eV": {"HSE06": 4.68, "DD-r²SCAN": 5.12, "HISS": 4.95, "r²SCAN": 4.16}, "doubts_on_the_cross_section": "An attractive centre often captures much faster through its hydrogen-like states.", "direct_multiphonon_cross_section_at_300_K_cm²": {"HSE06": 9e-20, "DD-r²SCAN": 1.5e-21, "HISS": 9.9e-19, "r²SCAN": 3.7e-20}, "its_range_among_the_hybrids_in_decades": 2.8, "in_HSE06": {"coupling_eV_per_u½Å": 0.004, "coupling_taken_at": "Sb_La(+1)", "Sommerfeld_factor_at_300_K": 13.0, "coefficient_at_300_K_cm³_per_s": 1e-12, "cross_section_cm²": {"150 K": 2.9e-21, "450 K": 1e-18}, "its_activation_energy_near_300_K_eV": 0.15}}, "hole_capture": {"reaction": "Sb_La(+1) + h⁺ → Sb_La(+2)", "centre": "repulsive", "energy_released_eV": {"HSE06": 1.86, "DD-r²SCAN": 2.25, "HISS": 2.43, "r²SCAN": 1.06}, "barrier_on_the_curves_eV": {"r²SCAN": 0.0}, "Marcus's_barrier_eV": {"HSE06": 0.01, "DD-r²SCAN": 0.07, "HISS": 0.07, "r²SCAN": 0.01}, "emitted_light_eV": {"HSE06": 0.56, "DD-r²SCAN": 0.91, "HISS": 0.94, "r²SCAN": 0.07}, "its_width_at_0_K_eV": {"HSE06": 0.44, "DD-r²SCAN": 0.45, "HISS": 0.47}, "absorbed_light_that_frees_the_carrier_eV": {"HSE06": 3.67, "DD-r²SCAN": 4.1, "HISS": 4.41, "r²SCAN": 2.53}, "doubts_on_the_cross_section": "With the coupling at Sb_La(+1) instead, HSE06 gives 2.9e-18 cm².", "direct_multiphonon_cross_section_at_300_K_cm²": {"HSE06": 9.2e-17, "DD-r²SCAN": 1.6e-18, "HISS": 2.1e-18, "r²SCAN": 9.8e-16}, "its_range_among_the_hybrids_in_decades": 1.8, "in_HSE06": {"coupling_eV_per_u½Å": 0.027, "coupling_taken_at": "Sb_La(+2)", "Sommerfeld_factor_at_300_K": 0.02, "coefficient_at_300_K_cm³_per_s": 7.1e-10, "cross_section_cm²": {"150 K": 1.5e-17, "450 K": 2.5e-16}, "its_activation_energy_near_300_K_eV": 0.07}}, "agreement_between_methods": {"the_level_lies": {"in the gap's lower half": "HSE06, DD-r²SCAN, HISS and r²SCAN"}, "the_lower_barrier_on_the_curves_is": {"the hole's": "HSE06, DD-r²SCAN, HISS and r²SCAN"}, "the_electron's_capture_is": {"inverted": "HSE06, DD-r²SCAN, HISS and r²SCAN"}, "the_hole's_capture_is": {"inverted": "HSE06, DD-r²SCAN, HISS and r²SCAN"}, "range_of_λ_among_the_hybrids_as_percent_of_its_mean": 11}, "atoms_in_HSE06": {"orbital_that_takes_the_carrier": "By Löwdin's projections at x = 0.5 and one k-point, which can make like atoms differ, it has 38% on Sb1 (mostly s), 12% on O1 (mostly p), 12% on O3 (mostly p) and 12% on O2 (mostly p), and 2% on the half of the atoms that is furthest from the defect.", "bonds_and_near_distances_that_change_most_Å_from_+2_to_+1": ["La3–O1 3.292 → 2.664", "O1–La4 3.119 → 3.549", "La2–O2 2.965 → 2.649", "La1–O3 2.962 → 2.650", "La3–O8 3.352 → 3.579", "La5–O2 3.353 → 3.556"], "columns": "atom | place at x = 0, in Å from the defect's middle | move to x = 1, in Å | moments at x = 0 and 1, in μB | Bader charges likewise", "nearest_atoms": ["Sb1 | 0.00 0.00 0.00 | 0.00 0.00 0.13 | 0.00 0.35 | 2.85 2.33", "O1 | 0.00 -1.83 0.36 | 0.00 -0.14 -0.42 | 0.00 0.15 | -1.29 -1.33", "O2 | 1.62 0.94 0.14 | 0.10 0.05 -0.21 | 0.00 0.15 | -1.30 -1.33", "O3 | -1.62 0.93 0.14 | -0.10 0.05 -0.21 | 0.00 0.15 | -1.30 -1.33", "O4 | 0.00 -0.07 -1.90 | 0.00 0.07 0.04 | 0.00 -0.01 | -1.38 -1.39", "O5 | 0.00 2.58 2.08 | 0.00 -0.02 -0.02 | 0.00 0.03 | -1.44 -1.44", "O6 | -2.32 -1.25 2.12 | 0.07 -0.04 -0.05 | 0.00 0.02 | -1.43 -1.44", "O7 | 2.32 -1.25 2.12 | -0.07 -0.04 -0.05 | 0.00 0.02 | -1.43 -1.44", "La1 | -2.02 1.16 -2.79 | 0.03 -0.02 0.09 | 0.00 0.01 | 2.15 2.15", "La2 | 2.02 1.16 -2.79 | -0.03 -0.02 0.09 | 0.00 0.01 | 2.15 2.15", "La3 | 0.00 -2.36 -2.89 | 0.00 0.06 0.18 | 0.00 0.01 | 2.15 2.15", "La4 | 0.00 -2.28 3.45 | 0.00 0.00 0.03 | 0.00 0.01 | 2.16 2.15", "La5 | 1.98 1.09 3.47 | -0.02 0.02 0.01 | 0.00 0.01 | 2.16 2.15", "O8 | 0.00 -2.30 -6.24 | 0.00 0.01 -0.04 | 0.00 0.00 | -1.40 -1.40"]}, "curves_in_HSE06": {"columns": "x | Q in u½Å | the cell's energy in eV above its own minimum, of Sb_La(+2) | of Sb_La(+1). Brackets mark a point that the curve leaves out, as one charge's electrons are changing their state there or before it, and a dash one that wasn't obtained.", "points": ["-1.53 | -7.02 | 2.620 | –", "-1.15 | -5.30 | 1.424 | (4.389)", "-0.77 | -3.55 | 0.614 | (3.489)", "-0.38 | -1.72 | 0.141 | 2.500", "0.00 | 0.00 | 0.000 | 1.502", "0.25 | 1.15 | 0.061 | 0.903", "0.50 | 2.30 | 0.246 | 0.425", "0.75 | 3.44 | 0.556 | 0.111", "1.00 | 4.59 | 0.993 | 0.000", "1.28 | 5.89 | 1.653 | 0.158", "1.55 | 7.10 | 2.452 | 0.620", "1.80 | 8.29 | (3.447) | 1.430", "2.06 | 9.44 | (4.704) | 2.650"]}, "host_crystal": {"primitive_cell_Å": ["3.9352 0.0000 0.0000", "-1.9676 3.4080 0.0000", "0.0000 0.0000 6.1270"], "supercell_matrix": [[2, 4, 0], [2, -2, 0], [-1, -2, -2]], "nearest_image_Å": 13.6, "means_over_directions_in_r²SCAN": {"optical_permittivity": 4.45, "static_permittivity": 26.2, "mean_longitudinal_optical_phonon_meV": 64}, "masses_of_one_band_and_valley_in_HSE06": {"electron": {"density_of_states": 1.0, "harmonic_mean": 1.0}, "hole": {"density_of_states": 2.3, "harmonic_mean": 1.9}}}, "notes_on_the_results": {"notes_with_values_in_HSE06_unless_they_name_another_method": ["This Sb_La(+2) lies 1.26 eV above the lowest that was found at that charge, and so is metastable. The level between the two charges' lowest states is at 3.12 eV from the valence band's edge.", "Sb_La(+1) is never the lowest charge (a negative U), by at least 0.66 eV: +2 and 0 are equal at 2.46 eV from the valence band's edge."]}, "run_times": ["HSE06 relaxation and search for lower electronic states in our DFT code, 4 runs (120 atoms): 21 to 36 s each on one H100.", "HSE06 in our DFT code: both charges' relaxations, the points of both curves, and the searches for lower electronic states (120 atoms): 177 s on one H100.", "HSE06 relaxation of the perfect supercell, and band edges in the primitive cell, in our DFT code (120 atoms): 19 s on one H200.", "HSE06 electron–phonon couplings with the band edges in our DFT code (120 atoms): 189 s on one H100.", "DD-r²SCAN in our DFT code: both charges' relaxations, the points of both curves, and the searches for lower electronic states (120 atoms): 208 s on one H100.", "DD-r²SCAN relaxation of the perfect supercell, and band edges in the primitive cell, in our DFT code (120 atoms): 19 s on one H200.", "HISS in our DFT code: both charges' relaxations, the points of both curves, and the searches for lower electronic states (120 atoms): 194 s on one H100.", "HISS relaxation of the perfect supercell, and band edges in the primitive cell, in our DFT code (120 atoms): 31 s on one H200.", "r²SCAN in our DFT code: both charges' relaxations, the points of both curves, and the searches for lower electronic states (120 atoms): 937 s on 32 vCPUs (AMD EPYC 9755).", "r²SCAN relaxation of the perfect supercell, and band edges in the primitive cell, in our DFT code (120 atoms): 18 s on 32 vCPUs (AMD EPYC)."]}